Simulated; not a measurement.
{"formula": "Li2WO4", "space_group": "R-3", "property": "lattice thermal conductivity", "of": {"temperature_K": 300}, "method": {"name": "the phonons' Boltzmann equation with three-phonon, four-phonon and isotope scattering, and wave-like tunnelling between branches, on forces from r²SCAN", "program": "The DFT code, phono3py 4.13 and FourPhonon 1.3, with our own scripts for the force constants", "known_error": "In our test of r²SCAN near 300 K on 44 crystals that are bonded in three dimensions, it lay typically 13% above single crystals' measured values and 50% above polycrystals', and one in ten was off by a factor of 2."}, "notes": ["The conductivity is a mean over directions, for the perfect lattice as it is at 0 K, whether or not that survives to this temperature.", "The force constants were fitted to the forces in 48 randomly displaced supercells, with Born charges found by perturbation theory with r²SCAN.", "The strongest bonds set the cubic forces' share, which says little of a loosely held atom.", "The carriers' medians are weighted by the heat that each mode carries, and that of the free path needn't be the product of the other two. These medians follow whichever modes still carry the heat, so more scattering can raise them.", "Branches are counted from the lowest at each wavevector.", "The phonons' mesh has 135 wavevectors, and a listed mode's share of the heat is that of all its equivalent wavevectors together. The modes nearest Γ also stand for the longer waves that the mesh misses, so their shares, and those of the lowest frequencies, depend on the mesh. The four-phonon rates are sampled at random, so the lifetime and share of a mode that is scattered mostly that way can be far off.", "Tunnelling between branches is in the conductivity, and is left out of the shares of the heat and of the medians.", "Wavevectors q are in the reciprocal axes of the conventional cell. After ≡ comes the shortest equivalent one.", "The values leave out spin–orbit coupling.", "The remaining notes are on the crystal's structure and ground state.", "In a wide-gap oxide of Ti, V, Nb, Ta, Mo or W, the gap in r²SCAN is typically 0 to 15% below the measured edge of absorption, by our tests."], "values": {"conductivity_W_per_m_K": 3.3, "conductivity_by_axis_W_per_m_K": {"a": 3.0, "b": 3.0, "c": 4.1}, "isotopically_pure_conductivity_W_per_m_K": 3.4, "conductivity_in_100_nm_grains_W_per_m_K": 2.2, "conductivity_by_axis_within_one_100_nm_grain_W_per_m_K": {"a": 2.0, "b": 2.0, "c": 2.8}, "frequency_below_which_heat_is_carried_in_100_nm_grains_cm-1": {"50%": 41, "90%": 186}, "percent_of_heat_by_the_lowest_three_branches_in_100_nm_grains": 65, "lattice_thermal_diffusivity_mm2_per_s": 1.5, "isochoric_heat_capacity_MJ_per_m3_K": 2.21, "heat_carriers": {"median_free_path_nm": 50, "median_speed_km_per_s": 1.9, "median_lifetime_ps": 23, "percent_of_heat_capacity_that_carries_half_the_heat": 0.72}, "frequency_below_which_heat_is_carried_cm-1": {"50%": 35, "90%": 86}, "percent_of_heat_by_frequency_cm-1": {"0 to 25": 20, "25 to 50": 56, "50 to 75": 12, "75 to 100": 4, "100 to 125": 0, "125 to 150": 1, "150 to 175": 1, "175 to 200": 1, "200 to 225": 1, "over 225": 4}, "percent_of_heat_by_branch": {"1": 25, "2": 30, "3": 20, "4": 3, "5": 2, "6": 2, "7 to 126": 17}, "modes_that_carry_the_most_heat": [{"branch": 3, "at": "q = (1/3, 0, 0)", "equivalent_wavevectors": 6, "frequency_cm-1": 34, "speed_km_per_s": 3.4, "lifetime_ps": 32, "percent_of_heat": 8.0}, {"branch": 2, "at": "q = (1/3, 0, 0)", "equivalent_wavevectors": 6, "frequency_cm-1": 17, "speed_km_per_s": 1.9, "lifetime_ps": 70, "percent_of_heat": 5.7}, {"branch": 1, "at": "q = (1/3, 0, 0)", "equivalent_wavevectors": 6, "frequency_cm-1": 16, "speed_km_per_s": 1.9, "lifetime_ps": 65, "percent_of_heat": 4.9}, {"branch": 3, "at": "q = (0, 0, 1/5)", "equivalent_wavevectors": 2, "frequency_cm-1": 30, "speed_km_per_s": 4.0, "lifetime_ps": 39, "percent_of_heat": 3.6}, {"branch": 2, "at": "q = (0, 1/3, 1/5)", "equivalent_wavevectors": 6, "frequency_cm-1": 26, "speed_km_per_s": 2.2, "lifetime_ps": 40, "percent_of_heat": 3.5}, {"branch": 3, "at": "q = (0, 1/3, 1/5)", "equivalent_wavevectors": 6, "frequency_cm-1": 42, "speed_km_per_s": 3.1, "lifetime_ps": 20, "percent_of_heat": 3.3}, {"branch": 1, "at": "q = (1/3, 0, 1/5)", "equivalent_wavevectors": 6, "frequency_cm-1": 21, "speed_km_per_s": 1.9, "lifetime_ps": 46, "percent_of_heat": 2.8}, {"branch": 2, "at": "q = (1/3, 0, 1/5)", "equivalent_wavevectors": 6, "frequency_cm-1": 26, "speed_km_per_s": 2.2, "lifetime_ps": 31, "percent_of_heat": 2.8}], "heat_capacity_weighted_anharmonic_linewidth_percent_of_frequency": 2.2, "cubic_forces_at_classical_thermal_displacements_percent_of_harmonic": 16, "four_phonon_percent_of_heat_carrying_phonons_scattering": 17, "tunnelling_percent_of_conductivity": 12}, "structure": {"cell": {"a": 14.336, "c": 9.553}, "sites": [["Li", "18f", 0.0191, 0.2112, 0.4135], ["Li", "18f", 0.0241, 0.2148, 0.085], ["W", "18f", 0.0202, 0.2157, 0.7493], ["O", "18f", 0.0008, 0.3287, 0.7477], ["O", "18f", 0.0913, 0.2166, 0.9034], ["O", "18f", 0.0884, 0.2143, 0.5942], ["O", "18f", 0.098, 0.2073, 0.2495]], "relaxed_in": "r²SCAN", "starting_structure": "a measured one from the Crystallography Open Database"}, "ground_state": {"method": "r²SCAN", "program": "dft", "energy_above_hull_meV_per_atom": 0, "magnetic_order": "none"}, "notes_on_the_results": {"notes": ["The conductivity would be 20% higher without four-phonon scattering, and 1% lower in the relaxation-time approximation.", "Our own correction for the longest sound waves, which phono3py's mesh samples poorly, gives 16% of the conductivity.", "The grains' walls are taken to scatter every phonon. The conductivity in grains includes 0.40 W/(m K) of tunnelling, which was calculated again with the walls' scattering added to the modes' widths. The values by axis within one grain include tunnelling.", "Tunnelling isn't calculated again for the mean values without four-phonon scattering and with one isotope of each element, but is held at 0.40 W/(m K).", "By the fitted force constants, the lowest optical mode at Γ is 46 cm⁻¹, moving the atoms mostly perpendicular to c, with 68% of its kinetic energy on W and 30% on O; and the lowest mode of the waves that double the cell, at q = (0, 1/2, 1) ≡ (1/2, 1/2, 0), is 30 cm⁻¹, moving the atoms mostly perpendicular to c, with 71% of its kinetic energy on W and 24% on O. Under 40 cm⁻¹ the fit can be off by tens of cm⁻¹, and can hide a weak instability. A mode can be low because its atoms are heavy, so these shares needn't show which atom is held most loosely.", "A separate calculation of its harmonic spectrum, by frozen waves, found no imaginary mode at its own wavevectors."]}, "run_times": {"this_property": ["Drawing of randomly displaced supercells: 4 s on 4 vCPUs (AMD EPYC).", "r²SCAN single point, 52 runs: from 9 s (126 atoms, 2 k-points) to 52 s (210 atoms, 4 k-points) on 16 vCPUs, summing to 21 min.", "r²SCAN DFPT permittivity and Born charges with their ground state (42 atoms, 3×3×3 k-mesh, further k-points of its own for the field's response): 15 s on 16 vCPUs (AMD EPYC).", "phono3py and FourPhonon, phonon Boltzmann transport with three-phonon scattering and randomly sampled four-phonon processes, after a fit of force constants to given forces (42 atoms, 135 three-phonon q-points): 10 min on 16 vCPUs (Intel Xeon).", "Together these used 8.5 vCPU-hours."]}}